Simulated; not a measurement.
{"formula": "ZrCu7Al5", "space_group": "Imm2", "property": "optical response and colour of a metal", "method": {"name": "r²SCAN", "program": "dft", "known_error": "In our tests on 21 metals, its reflectance near 633 nm missed the measured one by 4 percentage points in the median, but by 19 to 28 in copper, TiN and AuAl₂, and in an earlier test by 38 in VN."}, "notes": ["The spectrum is that of independent particles, without local fields or spin–orbit coupling. The free electrons' damping isn't calculated, but taken as 0.1 eV. The transitions between bands are smeared by 0.1 eV, and their lifetimes, which would smooth peaks and dips, are left out.", "A reflectance is a flat surface's at normal incidence, and the colour is that of its mirror reflection in daylight. They and ε are means over polarisations. The film is free-standing and has that mean ε, and the sunlight is AM1.5G. The sphere is far smaller than the wavelength, and a value for a range is a mean over photon energy.", "r²SCAN puts the filled d bands of Cu too high, so any transitions from them begin too low, in a true metal by some tenths of an eV.", "The lowest plasmon is taken as the first energy at which ε₁ rises through zero with an ε₂ under 2, or under 5 if that zero is sharp. The strongest peak of energy loss can lie far higher. Over 8 eV ε₁ often grazes zero, so the plasmon can be many eV wide, and another zero could have counted. Its energy hasn't been tested against measurement."], "structure": {"cell": {"a": 4.891, "b": 8.462, "c": 8.51}, "sites": [["Zr", "2a", 0, 0, 0], ["Cu", "2b", 0, 0.5, 0.2908], ["Cu", "4d", 0, 0.2762, 0.5024], ["Cu", "8e", 0.2495, 0.2519, 0.7552], ["Al", "2a", 0, 0, 0.3507], ["Al", "2a", 0, 0, 0.6611], ["Al", "2b", 0, 0.5, 0.6994], ["Al", "4d", 0, 0.3434, 0.0088]], "relaxed_in": "r²SCAN", "starting_structure": "a calculated one from the Materials Project"}, "values": {"unscreened_plasma_energy_of_free_electrons_eV": 4.66, "least_unscreened_plasma_energy_over_polarisations_eV": 4.05, "polarisation_of_plasmon_and_onset": "along a", "lowest_plasmon_eV": 16.26, "interband_onset_eV": null, "reflectance_percent": {"450 nm": 54, "550 nm": 56, "633 nm": 59, "650 nm": 60}, "permittivity_at_633_nm": {"ε1": -3.4, "ε2": 21}, "interband_ε2": {"0.5 eV": 99, "0.75 eV": 55, "1 eV": 34, "1.25 eV": 30, "1.5 eV": 24, "2 eV": 20, "3 eV": 15, "5 eV": 8.6}, "plasmonic_quality_−ε1/ε2_at_633_nm": 0.16, "colour_CIELAB": {"L*": 80, "a*": 1, "b*": 2, "C*": 3}, "sunlight_absorbed_by_an_opaque_piece_percent": 37, "daylight_through_a_10_nm_film_percent": 23, "width_of_hyperbolic_range_eV": 0.0, "absorption_of_a_small_sphere_in_water_um2_per_um3": {"400 to 700 nm": 15, "700 to 1350 nm": 4.7}, "mean_interband_ε2_from_800_to_2500_nm": 42}, "ground_state": {"method": "r²SCAN", "program": "dft", "energy_above_hull_meV_per_atom": 9, "magnetic_order": "none"}, "notes_on_the_results": {"notes": ["The free electrons' plasma energy is 4.66 eV (5.6 along a, 4.2 along b and 4.1 along c). The plasmon is given for light polarised along a, where the crystal conducts best. That polarisation's ε₁ first rises through zero at 3.59 eV, but with an ε₂ of 10 that is too damped to count as a plasmon. The lowest zero that is sharp, or has little loss, is the plasmon at 16.26 eV.", "For light polarised along a, the ε₂ of the transitions between bands is already over 1 at 0.3 eV, the lowest energy that is looked at, so no onset is given. A clear window, in which it stays under 1 just above the plasmon, is looked for only where the plasmon lies under 5 eV.", "At 633 nm, by axis, ε is −11 + 16i along a, 0.97 + 22i along b and −0.48 + 25i along c. Depending on the polarisation, it reflects 66% along a, 55% along b and 58% along c, a contrast of 12 points by the unrounded values.", "The absorption of a small sphere of it in water has no strong, clear peak between 0.5 and 5 eV, but rises to 61 μm² per μm³ by 5 eV. The sphere's plasmon needs ε₁ near −3.5 and a small ε₂.", "From 1.61 eV to 2.80 eV, ε₁ is negative for one polarisation and positive for another. But to count as hyperbolic it has to be larger in size than ε₂ in both, and no such range is 0.05 eV wide. Within that stretch it comes nearest at 2.32 eV, where ε is −6.5 + 13i along a, 3.2 + 20i along b and −3.2 + 22i along c."]}, "run_times": {"this_property": ["r²SCAN single point with independent-particle optics (13 atoms, 375 k-points, 144 bands, k·p interpolation between the k-points): 3.2 min on 4 vCPUs (AMD EPYC)."]}}